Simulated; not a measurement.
{"formula": "NiPd3Se4", "space_group": "P4_2/m", "property": "orbital make-up of the electronic states", "method": {"name": "r²SCAN, with Löwdin's projections of the states", "program": "our DFT code", "known_error": "In our tests on 61 crystals, our DFT code and VASP agreed within 0.05 eV on a centre and 1 point on a share nine times in ten, but another choice of orbitals often changes a share by 10 to 60% of itself, and typically moves a centre by 0.1 eV, or by 0.3 for an early metal's d and 0.7 for a metal's p."}, "notes": ["Our DFT code projects the states on free atoms' orbitals, made orthogonal by Löwdin's method, and our own script averages over energy, so counts and shares are approximate.", "A shell's centre is the mean energy of the middle 80% of its filled states, over all its element's atoms, and its marks are the means around their 10% and 90% points. Its count includes its share of the bonds, so a formally empty shell has one too.", "Energies are from the Fermi level, and states are counted down to −12 eV, or −17 for Se 4p. A shell may have gaps between its marks, so its centre is a mean and needn't be a level. Weight in a distant band can pull a mark far out, and the centre too.", "Densities of states are of both spins, and are converged to about 5%, except beside narrow peaks and in dips. Those at the Fermi level are averaged over about 0.1 eV, so beside a steep edge they take in its tail.", "The rest of the states lies in shells that aren't named, such as most elements' outer s, or in no orbital, as between the atoms. Most metals' empty p shells aren't projected on, so their neighbours' counts and shares take in part of that weight.", "These states are calculated without spin–orbit coupling, which would split Se 4p."], "caution": "Some of these results are doubtful; see the notes after them.", "values": {"filled_shells": {"Ni 3d": {"electrons_per_atom": 8.8, "centre_eV": -1.08, "lower_mark_eV": -3.3, "upper_mark_eV": -0.3}, "Pd 4d": {"electrons_per_atom": 9.0, "centre_eV": -2.49, "lower_mark_eV": -4.9, "upper_mark_eV": -1.0}, "Se 4p": {"electrons_per_atom": 4.4, "centre_eV": -3.56, "lower_mark_eV": -5.7, "upper_mark_eV": -0.7}}, "states_at_the_fermi_level_per_eV_per_atom": 0.044, "mean_states_per_eV_per_atom_in_ranges_from_the_fermi_level": {"−1.5 to 0 eV": 1.33, "−0.3 to 0 eV": 0.84, "0 to 0.3 eV": 0.019, "0 to 1.5 eV": 0.22}, "shares_at_the_fermi_level_percent": {"Se 4p": 39, "Ni 3d": 38, "Pd 4d": 17, "the rest": 6}, "states_at_the_fermi_level_per_eV_per_atom_of_its_element": {"Ni 3d": 0.13, "Pd 4d": 0.02, "Se 4p": 0.034}}, "structure": {"cell": {"a": 6.717, "c": 6.877}, "sites": [["Ni", "2c", 0, 0.5, 0], ["Pd", "2e", 0, 0, 0.25], ["Pd", "4j", 0.4596, 0.261, 0], ["Se", "8k", 0.181, 0.3195, 0.2244]], "relaxed_in": "r²SCAN", "starting_structure": "a calculated one, made by putting other elements into a structure from the Materials Project or the Crystallography Open Database and relaxing it with the learned potential PET-OMat"}, "ground_state": {"method": "r²SCAN", "program": "our DFT code", "energy_above_hull_meV_per_atom": 5, "magnetic_order": "none"}, "notes_on_the_results": {"notes": ["Averaged over about 0.1 eV, the curve that gives the ranges' means has 0.113 at its own Fermi level, so the figures at the Fermi level depend much on how the states are smeared and sampled.", "Within 1.5 eV of the Fermi level the density of states, per eV and atom and averaged over about 0.1 eV, is highest (1.82) at −0.40 eV. Within 1.5 eV of the Fermi level it is lowest (0.020) at +0.15 eV.", "The remaining notes are on the crystal's structure and ground state.", "The ground state's bands, in r²SCAN, touch or overlap only slightly, and that functional can close a real gap."]}, "run_times": {"this_property": ["Our DFT code, r²SCAN single point with density of states (16 atoms, 180 k-points, 10×10×10 k-mesh for the density of states): 77 s on 16 vCPUs (Intel Xeon)."]}}